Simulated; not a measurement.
{"formula": "C6H8N4O4", "space_group": "Cc", "property": "effective masses", "method": {"name": "r²SCAN+rVV10 without spin–orbit coupling or phonons, as the bare bands' conductivity masses, averaged over each edge's carriers at 300 K", "program": "The DFT code and BoltzTraP2 26.3.1"}, "notes": ["A carrier's mass is the harmonic mean over directions.", "The distance to the next band is the least at one k-point, among the states within 0.1 eV of the edge.", "A density-of-states mass gives the effective density of states at 300 K, and can lie under the conductivity mass where a band isn't parabolic.", "Values are capped at 50 mₑ. A heavier mass is only rough, and the interpolation's noise can make it far too light.", "Coordinates of k are in the reciprocal axes of the conventional cell.", "The remaining notes are on the crystal's structure and ground state.", "In a crystal of molecules, the gap in r²SCAN+rVV10 was typically 35 to 45% narrower than by G₀W₀ in our tests."], "caution": "The crystal's structure or ground state is in some doubt; see the notes after the results.", "structure": {"cell": {"a": 6.228, "b": 15.57, "c": 7.908, "beta": 94.8}, "sites": [["C", "4a", 0, 0.0085, 0], ["C", "4a", 0.0303, 0.0801, 0.4947], ["C", "4a", 0.1499, 0.0625, 0.9325], ["C", "4a", 0.2054, 0.1125, 0.4203], ["C", "4a", 0.3108, 0.4592, 0.5878], ["C", "4a", 0.3212, 0.0266, 0.8581], ["H", "4a", -0.0017, 0.3084, 0.5618], ["H", "4a", 0.1375, 0.1319, 0.9361], ["H", "4a", 0.1673, 0.2915, 0.728], ["H", "4a", 0.2434, 0.1801, 0.4127], ["H", "4a", 0.3197, 0.3413, 0.4661], ["H", "4a", 0.4413, 0.064, 0.8005], ["H", "4a", 0.4193, 0.3767, 0.05], ["H", "4a", 0.4666, 0.0863, 0.2861], ["O", "4a", 0.1067, 0.2744, 0.0264], ["O", "4a", 0.2139, 0.4925, 0.1784], ["O", "4a", 0.3164, 0.291, 0.2566], ["O", "4a", 0.4687, 0.2085, 0.7682], ["N", "4a", 0.1002, 0.3385, 0.6507], ["N", "4a", 0.1293, 0.286, 0.1827], ["N", "4a", 0.2669, 0.3755, 0.5656], ["N", "4a", 0.3439, 0.0589, 0.3531]], "relaxed_in": "r²SCAN+rVV10", "starting_structure": "a measured one from the Crystallography Open Database"}, "values": {"electron_mass_mₑ": 9.9, "electron_masses_by_direction_mₑ": {"at 2° from c": 4.2, "at 2° from the normal to the bc plane": 16, "along b": "over 50"}, "electron_density_of_states_mass_mₑ": 9.9, "effective_density_of_conduction_states_at_300_K_per_cm3": 7.9e+20, "conduction_bottom_at": "zone-boundary point k = (0.5, 0.5, 0)", "distance_to_the_next_conduction_band_eV": 0.06, "hole_mass_mₑ": 13, "hole_masses_by_direction_mₑ": {"at 9° from [101]": 5.8, "at 22° from [10−1]": 15, "along b": "over 50"}, "hole_density_of_states_mass_mₑ": 11, "effective_density_of_valence_states_at_300_K_per_cm3": 9.5e+20, "valence_top_at": "zone-boundary point k = (0, 1, 0)", "distance_to_the_next_valence_band_eV": 0.0}, "ground_state": {"method": "r²SCAN+rVV10", "program": "dft", "energy_above_hull_meV_per_atom": 383, "magnetic_order": "none"}, "notes_on_the_results": {"notes": ["Electrons, whose edge lies at the zone-boundary point k = (0.5, 0.5, 0): 4.17 mₑ at 2° from c, 16.3 at 2° from the normal to the bc plane and 280 along b, with a harmonic mean of 9.85. Their density-of-states mass, with all bands and valleys, is 9.94 mₑ. At the edge's own wavevector, the next band lies 0.21 eV higher. Among the states within 0.1 eV of the edge, that vertical distance falls to about 0.06 eV.", "Holes, whose edge lies at the zone-boundary point k = (0, 1, 0): 5.83 mₑ at 9° from [101], 15.2 at 22° from [10−1] and 740 along b, with a harmonic mean of 12.6. Their density-of-states mass, with all bands and valleys, is 11.3 mₑ. At the edge's own wavevector, the next band lies 0.20 eV lower. Among the states within 0.1 eV of the edge, that vertical distance falls to zero.", "The remaining notes are on the crystal's structure and ground state.", "Its volume ends 6% smaller than in the measured structure from which it began. The calculation leaves out thermal and zero-point expansion.", "Another structure of this formula, a measured one (COD 2100163) in space group C2/c, made of separate C₃H₄O₂N₂ molecules, lies 289 meV per atom below the crystal."], "on_the_method": {"known_error": "We have no test on crystals of molecules or on bands as narrow as its electrons' and holes', whose masses depend strongly on the functional, and whose real carriers often hop as small polarons."}}, "run_times": {"this_property": ["r²SCAN+rVV10 single point with band energies, 6 runs (44 atoms, 24 k-points): from 5 s (bands at 1 k-point) to 80 s (bands at 320 k-points) on 16 vCPUs, summing to 2.6 min.", "BoltzTraP2, band interpolation and Boltzmann transport (44 atoms, 4 bands, 321 irreducible k-points): 4 s on 4 vCPUs (AMD EPYC).", "Together these used 43 vCPU-minutes."]}}